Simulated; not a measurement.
{"formula": "AgBi(SO4)2", "space_group": "R-3", "property": "lattice thermal conductivity", "of": {"temperature_K": 300}, "method": {"name": "harmonic phonons by finite displacements in r²SCAN", "program": "Our DFT code for the forces and phonopy 4.13 for the interpolation, with our own scripts for the force constants and sums", "known_error": "In our tests of r²SCAN, 11 of 136 crystals with a measured structure had an imaginary mode, and in 7 crystals whose lowest mode was at 20i to 73i cm⁻¹, VASP's lay within 9 cm⁻¹ of it."}, "notes": ["Wavevectors q are in the reciprocal axes of the conventional cell.", "The vibrations are calculated without spin–orbit coupling, which can shift them with such heavy atoms.", "The remaining notes are on the crystal's structure and ground state.", "r²SCAN puts Cu's and Ag's filled d levels too high, so such a compound's gap is typically 0.8 to 1.5 eV too narrow, and can close.", "With spin–orbit coupling a gap in r²SCAN is usually too narrow, so it needn't be nearer the real one than the gap without."], "caution": "Some of these results are doubtful; see the notes after them.", "structure": {"cell": {"a": 5.037, "c": 21.271}, "sites": [["Ag", "3a", 0, 0, 0], ["Bi", "3b", 0, 0, 0.5], ["S", "6c", 0, 0, 0.2568], ["O", "6c", 0, 0, 0.3247], ["O", "18f", 0.0277, 0.2907, 0.7684]], "relaxed_in": "r²SCAN", "starting_structure": "a calculated one from the Alexandria database"}, "values": {"conductivity_W_per_m_K": null}, "ground_state": {"method": "r²SCAN", "program": "our DFT code", "energy_above_hull_meV_per_atom": 32, "magnetic_order": "none"}, "notes_on_the_results": {"notes": ["No conductivity was calculated, since the Boltzmann equation needs every phonon to be real.", "There are imaginary modes at 4 of the 4 wavevectors that were calculated. The lowest calculated mode is 59i cm⁻¹ at q = (1/2, 0, 1/2). It has 51% of its kinetic energy on O, 30% on Bi and 19% on S. O moves furthest. So the crystal would distort at 0 K, unless zero-point motion prevents it. Heat can make such a structure stable, which harmonic phonons can't show."]}, "run_times": {"this_property": ["Our DFT code, r²SCAN single point, 15 runs (12 atoms, 128 k-points): 11 to 24 s each on 4 vCPUs (AMD EPYC), summing to 5.5 min.", "Our DFT code, r²SCAN single point, 45 runs (24 atoms, 64 k-points): 10 to 18 s each on 16 vCPUs (AMD EPYC), summing to 10 min.", "Our DFT code, r²SCAN DFPT permittivity and Born charges with their ground state (12 atoms, 81 k-points, further k-points of its own for the field's response): 9 s on 16 vCPUs (AMD EPYC).", "phonopy, phonon spectrum and thermal properties from given force constants (12 atoms): 9 s on 4 vCPUs (AMD EPYC).", "phonopy, phonon density of states from given force constants (12 atoms): 5 s on 4 vCPUs (AMD EPYC).", "Together these used 3.1 vCPU-hours."]}}